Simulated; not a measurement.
{"formula": "SrAg2PbCl6", "space_group": "R-3", "property": "orbital make-up of the electronic states", "method": {"name": "r²SCAN+rVV10, with Löwdin's projections of the states", "program": "our DFT code", "known_error": "In our tests on 61 crystals, our DFT code and VASP agreed within 0.05 eV on a centre and 1 point on a share nine times in ten, but another choice of orbitals often changes a share by 10 to 60% of itself, and typically moves a centre by 0.1 eV, or by 0.3 for an early metal's d and 0.7 for a metal's p."}, "notes": ["Our DFT code projects the states on free atoms' orbitals, made orthogonal by Löwdin's method, and our own script averages over energy, so counts and shares are approximate.", "A shell's centre is the mean energy of the middle 80% of its filled states, over all its element's atoms, and its marks are the means around their 10% and 90% points. Its count includes its share of the bonds, so a formally empty shell has one too.", "Energies are from the valence-band top, and states are counted down to −12 eV, or −17 for Pb 6s, Pb 6p and Cl 3p. A shell may have gaps between its marks, so its centre is a mean and needn't be a level. Weight in a distant band can pull a mark far out, and the centre too.", "The shares of the highest filled and the lowest empty state are means over any states that are degenerate with them. Those within 0.3 eV can differ, since a flatter band nearby can outweigh that state.", "The empty d shell of Sr is projected on for the shares, and not for the counts.", "The d shell of Sr is wide enough to take in part of the neighbours' states, so its weight in the filled states can be too high.", "These states are calculated without spin–orbit coupling, which would split Pb 6p.", "The remaining notes are on the crystal's structure and ground state.", "r²SCAN+rVV10 puts Cu's and Ag's filled d levels too high, so such a compound's gap is typically 1 to 2 eV too narrow, and can close.", "With spin–orbit coupling a gap in r²SCAN+rVV10 is usually too narrow, so it needn't be nearer the real one than the gap without."], "caution": "Some of these results are doubtful; see the notes after them.", "structure": {"cell": {"a": 6.968, "c": 20.257}, "sites": [["Ag", "6c", 0, 0, 0.3234], ["Sr", "3a", 0, 0, 0], ["Pb", "3b", 0, 0, 0.5], ["Cl", "18f", 0.0064, 0.3499, 0.0774]], "relaxed_in": "r²SCAN+rVV10", "starting_structure": "a calculated one from the Alexandria database"}, "values": {"filled_shells": {"Ag 4d": {"electrons_per_atom": 9.9, "centre_eV": -1.66, "lower_mark_eV": -3.2, "upper_mark_eV": -0.3}, "Pb 6s": {"electrons_per_atom": 2.0, "centre_eV": -6.39, "lower_mark_eV": -8.1, "upper_mark_eV": -1.1}, "Pb 6p": {"electrons_per_atom": 1.2, "centre_eV": null, "lower_mark_eV": null, "upper_mark_eV": -1.6}, "Cl 3p": {"electrons_per_atom": 5.6, "centre_eV": -2.52, "lower_mark_eV": -3.7, "upper_mark_eV": -0.7}}, "shares_within_0.3_eV_of_the_valence_band_top_percent": {"Ag 4d": 48, "Cl 3p": 48, "Pb 6s": 2, "Pb 6p": 1, "the rest": 1}, "shares_within_0.3_eV_of_the_conduction_band_bottom_percent": {"Pb 6p": 39, "Cl 3p": 12, "Sr 4d": 2, "the rest": 47}, "shares_of_the_highest_filled_state_percent": {"Cl 3p": 51, "Ag 4d": 42, "Pb 6s": 5, "the rest": 1}, "shares_of_the_lowest_empty_state_percent": {"Pb 6p": 35, "Cl 3p": 13, "the rest": 52}}, "ground_state": {"method": "r²SCAN+rVV10", "program": "our DFT code", "energy_above_hull_meV_per_atom": 73, "magnetic_order": "none"}, "notes_on_the_results": {"notes": ["Part of Pb 6p lies far down, among the s bands, which pull its lower mark down to −14.6 eV, and can pull its centre too, which comes out at −5.22 eV, so neither is given as a value.", "The rest of the states lies in shells that aren't named, such as most elements' outer s, or in no orbital, as between the atoms. At the conduction-band bottom it is so large that the named shells are a poor description. Most metals' empty p shells aren't projected on, so their neighbours' counts and shares take in part of that weight.", "The remaining notes are on the crystal's structure and ground state.", "The crystal's relaxation began in space group P1 with 10 atoms in the primitive cell, and ended within 0.03 Å of the higher symmetry of space group R-3."]}, "run_times": {"this_property": ["Our DFT code, r²SCAN+rVV10 single point with density of states, 2 runs (10 atoms, 100 k-points, 800-point k-mesh for the density of states): 1.7 to 2.0 min each on 16 vCPUs (Intel Xeon).", "Of these, the runs added for the analysis of the shells (methods run: r²SCAN+rVV10) used 27 vCPU-minutes.", "Of these, the runs added for the analysis of the band edges (methods run: r²SCAN+rVV10) used 33 vCPU-minutes.", "A calculation may also rest on runs that weren't added for it."]}}